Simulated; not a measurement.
{"material": "RuAl on Ga₂AsSb(001)", "family": "semiconductors under one contact", "design": {"semiconductor": "Ga2AsSb", "face": "(001)", "contact": "RuAl"}, "name": "RuAl on Ga₂AsSb(001)", "semiconductor": "Ga2AsSb", "semiconductor_face": "(001)", "contact": "RuAl", "contact_structure": "CsCl type", "contact_space_group": "Pm-3m", "spin": "none, so any magnetic order is left out", "terminating_element": null, "segregated_element": null, "method": "Periodic cells of alternating semiconductor and contact, each with two interfaces and its own orientation of the contact, which takes the strain. The learned potential PET-MAD chose each cell's endings and arrangement. Our DFT code then relaxed all but the semiconductor's middle in r²SCAN (PAW, 480 eV). A barrier joins r²SCAN's Fermi level to the bulk's HSE06 band edges through the electrostatic potential in that middle, with spin–orbit coupling in the valence edge. It and the interface energy are means of the cell's two interfaces. The interface energy is against the bulk semiconductor and the strained contact, whose strain energy is the learned potential's, at the chemical potentials given, which are in the middle of any range that is left free, and against the pure element for any added atoms. That with no reservoir has each cell at the potentials that favour it least, of those that the two crystals allow with the difference between the two mixed elements held as given. A relaxation has settled once its forces are under 0.12 eV/Å and the next step promises under 0.03 eV, or once they are under 0.35 eV/Å and two steps have gained under 0.03 eV.", "check_against_measurements": {"summary": "The calculated electron barriers were compared with 84 published values, for cleanly laid metals and a few silicides on 16 semiconductors, and their difference between two semiconductors under one contact was 0.42 eV off (root mean square), or 0.38 eV without two partly finished cases. Diamond, SiC, GaN and ZnO were then set aside, as their barriers had been 0.6 to 1.2 eV off in separate checks of changing the contact, and on the other eleven it was 0.30 eV off, against 0.58 eV for predicting none, with barriers that were 0.16 eV too low on average, and nearly 0.4 eV on ZnS, ZnTe and CdTe. The difference between two contacts on one III–V crystal was worse than predicting none, and so was that between two nitrides or other such compounds on Si or Ge. On Ge, counting a later comparison, six of the seven contacts that were calculated under 0.35 eV measure 0.49 to 0.60. The ordered alloys, InAs, GaSb, AlSb, AlP, BP, BAs, BeTe, CdSe, the polar faces of CdS, compound contacts on any of these but Si and Ge, hole barriers, interface energies and the effect of changing the face are unchecked.", "properties": {"electron barrier": {"bar": "missed, with an error in a change of 0.42 eV, against a bar of 0.40 and 1.50 for predicting no change, once two partly finished cases are counted", "least_change_taken_as_resolved": "0.45 eV"}}, "failed": {"a barrier's change between two contacts on one III–V crystal": "an error in a change of 0.22 eV, against a bar of 0.40 and 0.17 for predicting no change", "a barrier's change between two nitrides or other such compounds on Si or Ge": "an error in a change of 0.36 eV, against a bar of 0.40 and 0.26 for predicting no change"}}, "notes": ["arsenic's chemical potential is against its layers as r²SCAN relaxed them, which lie much further apart than in grey arsenic", "every interface is clean and at 0 K; the search lets the outer 3 to 4 Å of each crystal mix, which for a reactive metal can take up most or all of the contact, as that may be only 11 Å thick", "the search is short and can miss the lowest arrangement, and the barriers have no image lowering or band bending", "the k-mesh is shifted to leave out the zone's centre, so states at a band's very edge aren't sampled; a negative barrier means that the Fermi level lies in the band, and its size is rough", "VASP supplied the band edges' small steps from the k-mesh to the true extrema, and the spin–orbit shift", "the two mixed elements' chemical potentials differ as the energies of formation of GaAs and GaSb do, or as nearly as the contact allows", "Ga₂AsSb is an ordered crystal, which stands for the alloy with equal parts", "a parent compound's calculated gap is 0.2 to 0.4 eV too narrow, so this crystal's is probably narrower than the real alloy's"], "caution": "Some of these results are doubtful; see the notes after them.", "electron_barrier_eV": 0.23, "hole_barrier_eV": 0.18, "hse06_band_gap_eV": 0.41, "interface_energy_J_per_m2": 0.99, "interface_energy_with_no_reservoir_J_per_m2": 1.34, "values_are": "means over the cells", "cells_without_a_result": 0, "barrier_standard_error_eV": 0.1, "barrier_standard_error_is": "from the 0.14 eV by which such a contact's cells usually scatter", "chemical_potentials_against_the_elements_eV": {"Ga": -0.2, "As": -0.63, "Sb": -0.2, "Ru": -0.71, "Al": -0.71}, "cells": [{"contact_face": "(100)", "contact_strains_percent": [-1.0, -1.0], "area_angstrom2": 69.7, "formula": "Al36As16Ga36Ru32Sb16", "electron_barrier_eV": 0.28, "hole_barrier_eV": 0.13, "interface_energy_J_per_m2": 1.0, "k_mesh": [4, 4, 1], "largest_force_eV_per_angstrom": 0.112, "relaxation_settled": true, "thickest_mixed_layer_angstrom": 0.1, "contact_atoms": 68, "contact_atoms_over_3.6_angstrom_from_the_semiconductors": 37, "structure_from_the_learned_potential": {"lattice_angstrom": [[8.351, 0.0, 0.0], [0.0, 8.351, 0.0], [-2.077, 2.133, 37.929]], "species": ["Al", "Al", "Al", "Al", "Al", "Al", "Al", "Al", "Ru", "Ru", "Ru", "Ru", "Ru", "Ru", "Ru", "Ru", "Al", "Al", "Al", "Al", "Al", "Al", "Ga", "Ga", "Ga", "Ga", "Sb", "Sb", "Sb", "Sb", "Ga", "Ga", "Ga", "Ga", "As", "As", "As", "As", "Ga", "Ga", "Ga", "Ga", "Sb", "Sb", "Sb", "Sb", "Ga", "Ga", "Ga", "Ga", "As", "As", "As", "As", "Ga", "Ga", "Ga", "Ga", "Sb", "Sb", "Sb", "Sb", "Ga", "Ga", "Ga", "Ga", "As", "As", "As", "As", "Ga", "Ga", "Ga", "Ga", "Sb", "Sb", "Sb", "Sb", "Ga", "Ga", "Ga", "Ga", "As", "As", "As", "As", "Ga", "Ga", "Ga", "Al", "Al", "Al", "Ga", "Al", "Al", "Al", "Ru", "Ru", "Ru", "Ru", "Ru", "Ru", "Ru", "Ru", "Al", "Al", "Al", "Al", "Al", "Al", "Al", "Al", "Ru", "Ru", "Ru", "Ru", "Ru", "Ru", "Ru", "Ru", "Al", "Al", "Al", "Al", "Al", "Al", "Al", "Al", "Ru", "Ru", "Ru", "Ru", "Ru", "Ru", "Ru", "Ru"], "cartesian_positions_angstrom": [[6.266, 4.077, -15.939], [2.09, 8.253, -15.938], [4.153, 6.192, -15.933], [0.028, 6.192, -15.933], [8.329, 2.016, -15.934], [4.204, 2.016, -15.934], [2.091, 4.13, -15.928], [6.267, 8.306, -15.927], [6.265, 6.182, -14.476], [2.09, 2.006, -14.476], [4.186, 4.103, -14.409], [0.01, 8.279, -14.409], [8.347, 4.103, -14.411], [4.171, 8.278, -14.41], [2.09, 6.197, -14.262], [6.266, 2.021, -14.262], [2.09, 4.056, -13.076], [6.266, 8.231, -13.076], [8.252, 6.188, -13.021], [0.104, 2.014, -13.02], [4.279, 6.189, -13.02], [4.077, 2.013, -13.021], [2.09, 0.009, -12.974], [6.266, 4.184, -12.974], [6.263, 2.17, -11.367], [2.087, 6.347, -11.367], [4.506, 6.273, -10.251], [0.33, 2.097, -10.251], [3.846, 2.097, -10.251], [8.021, 6.272, -10.251], [4.173, 0.01, -8.676], [4.182, 4.187, -8.678], [0.007, 0.011, -8.678], [8.348, 4.186, -8.677], [6.266, 8.387, -7.288], [6.265, 4.147, -7.283], [2.089, -0.029, -7.283], [2.09, 4.212, -7.288], [6.263, 6.269, -5.928], [6.263, 2.09, -5.894], [2.088, 6.265, -5.894], [2.088, 2.093, -5.928], [8.351, 6.264, -4.326], [0.0, 2.088, -4.326], [4.176, 6.264, -4.326], [4.176, 2.088, -4.326], [0.0, 0.0, -2.748], [0.0, 4.176, -2.748], [4.176, 0.0, -2.748], [4.176, 4.176, -2.748], [6.264, 8.351, -1.374], [6.264, 4.176, -1.374], [2.088, 0.0, -1.374], [2.088, 4.176, -1.374], [6.264, 6.264, 0.0], [6.264, 2.088, 0.0], [2.088, 6.264, 0.0], [2.088, 2.088, 0.0], [8.351, 6.264, 1.579], [0.0, 2.088, 1.579], [4.176, 6.264, 1.579], [4.176, 2.088, 1.579], [0.0, 0.0, 3.158], [0.0, 4.176, 3.158], [4.176, 0.0, 3.158], [4.176, 4.176, 3.158], [6.264, 8.351, 4.531], [6.264, 4.176, 4.531], [2.088, 0.0, 4.531], [2.088, 4.176, 4.531], [6.249, 6.264, 5.935], [6.292, 2.088, 5.885], [2.099, 6.266, 5.931], [2.058, 2.087, 5.883], [4.173, 2.072, 7.393], [0.0, 2.08, 7.498], [0.001, 6.264, 7.514], [4.171, 6.259, 7.554], [0.011, 4.173, 9.101], [4.166, 4.059, 9.073], [8.35, -0.005, 9.116], [4.17, 0.095, 9.092], [6.265, 4.038, 10.444], [2.088, 4.004, 10.471], [6.265, 0.171, 10.475], [2.085, 0.142, 10.479], [5.56, 6.269, 11.065], [2.719, 6.246, 11.16], [6.288, 4.083, 12.992], [6.282, 0.022, 13.041], [2.096, 4.083, 13.04], [2.094, 0.037, 13.044], [4.178, 2.047, 13.192], [4.199, 6.245, 13.196], [0.02, 6.242, 13.177], [0.02, 2.055, 13.227], [2.11, 6.235, 14.396], [6.279, 6.227, 14.418], [0.008, 4.144, 14.46], [0.012, 8.327, 14.465], [4.201, 4.124, 14.488], [4.192, -0.008, 14.506], [6.272, 2.064, 14.524], [2.106, 2.06, 14.533], [2.102, 4.167, 16.003], [4.19, 6.232, 16.004], [2.098, 8.305, 16.011], [6.283, 8.308, 16.01], [0.019, 6.235, 16.009], [6.281, 4.162, 16.024], [0.013, 2.06, 16.038], [4.192, 2.063, 16.067], [2.103, 6.235, 17.491], [0.018, 4.151, 17.499], [2.099, 2.061, 17.514], [0.015, 8.32, 17.504], [6.28, 6.237, 17.494], [4.188, 4.155, 17.51], [6.282, 2.058, 17.515], [4.19, 8.316, 17.507], [4.19, 6.237, 19.008], [2.101, 4.151, 19.007], [4.19, 2.06, 19.009], [2.102, 8.322, 19.006], [0.015, 6.236, 19.004], [6.28, 4.151, 19.006], [0.015, 2.062, 19.011], [6.278, 8.321, 19.007], [2.1, 6.237, 20.507], [0.014, 4.152, 20.505], [2.104, 2.061, 20.51], [0.014, 8.323, 20.518], [6.28, 6.236, 20.507], [4.19, 4.148, 20.518], [6.276, 2.061, 20.509], [4.19, 8.327, 20.506]]}, "structure_relaxed_in_r2scan": {"lattice_angstrom": [[8.351, 0.0, 0.0], [0.0, 8.351, 0.0], [-2.068, 2.146, 37.984]], "species": ["Al", "Al", "Al", "Al", "Al", "Al", "Al", "Al", "Ru", "Ru", "Ru", "Ru", "Ru", "Ru", "Ru", "Ru", "Al", "Al", "Al", "Al", "Al", "Al", "Ga", "Ga", "Ga", "Ga", "Sb", "Sb", "Sb", "Sb", "Ga", "Ga", "Ga", "Ga", "As", "As", "As", "As", "Ga", "Ga", "Ga", "Ga", "Sb", "Sb", "Sb", "Sb", "Ga", "Ga", "Ga", "Ga", "As", "As", "As", "As", "Ga", "Ga", "Ga", "Ga", "Sb", "Sb", "Sb", "Sb", "Ga", "Ga", "Ga", "Ga", "As", "As", "As", "As", "Ga", "Ga", "Ga", "Ga", "Sb", "Sb", "Sb", "Sb", "Ga", "Ga", "Ga", "Ga", "As", "As", "As", "As", "Ga", "Ga", "Ga", "Al", "Al", "Al", "Ga", "Al", "Al", "Al", "Ru", "Ru", "Ru", "Ru", "Ru", "Ru", "Ru", "Ru", "Al", "Al", "Al", "Al", "Al", "Al", "Al", "Al", "Ru", "Ru", "Ru", "Ru", "Ru", "Ru", "Ru", "Ru", "Al", "Al", "Al", "Al", "Al", "Al", "Al", "Al", "Ru", "Ru", "Ru", "Ru", "Ru", "Ru", "Ru", "Ru"], "cartesian_positions_angstrom": [[6.268, 4.006, -15.944], [2.091, 8.185, -15.947], [4.1, 6.168, -15.926], [0.083, 6.169, -15.927], [8.276, 1.994, -15.928], [4.26, 1.996, -15.926], [2.094, 4.173, -15.923], [6.269, 8.346, -15.926], [6.266, 6.173, -14.56], [2.09, 2.002, -14.559], [4.19, 4.078, -14.411], [0.013, 8.254, -14.422], [8.347, 4.076, -14.413], [4.171, 8.251, -14.422], [2.092, 6.189, -14.218], [6.268, 2.012, -14.225], [2.093, 4.023, -13.091], [6.268, 8.198, -13.098], [8.223, 6.162, -13.037], [0.134, 1.976, -13.034], [4.311, 6.162, -13.034], [4.049, 1.976, -13.038], [2.092, 0.037, -12.993], [6.271, 4.213, -12.992], [6.266, 2.137, -11.402], [2.091, 6.308, -11.401], [4.557, 6.278, -10.263], [0.383, 2.104, -10.263], [3.795, 2.104, -10.267], [7.974, 6.279, -10.266], [4.173, 0.016, -8.684], [4.179, 4.191, -8.681], [0.004, 0.016, -8.683], [8.349, 4.192, -8.682], [6.264, 8.397, -7.291], [6.264, 4.144, -7.289], [2.089, -0.032, -7.288], [2.088, 4.219, -7.291], [6.264, 6.27, -5.934], [6.264, 2.093, -5.89], [2.088, 6.267, -5.89], [2.088, 2.094, -5.933], [8.351, 6.264, -4.326], [0.0, 2.088, -4.326], [4.176, 6.264, -4.326], [4.176, 2.088, -4.326], [0.0, 0.0, -2.748], [0.0, 4.176, -2.748], [4.176, 0.0, -2.748], [4.176, 4.176, -2.748], [6.264, 8.351, -1.374], [6.264, 4.176, -1.374], [2.088, 0.0, -1.374], [2.088, 4.176, -1.374], [6.264, 6.264, 0.0], [6.264, 2.088, 0.0], [2.088, 6.264, 0.0], [2.088, 2.088, 0.0], [8.351, 6.264, 1.579], [0.0, 2.088, 1.579], [4.176, 6.264, 1.579], [4.176, 2.088, 1.579], [0.0, 0.0, 3.158], [0.0, 4.176, 3.158], [4.176, 0.0, 3.158], [4.176, 4.176, 3.158], [6.264, 8.351, 4.531], [6.264, 4.176, 4.531], [2.088, 0.0, 4.531], [2.088, 4.176, 4.531], [6.25, 6.263, 5.937], [6.297, 2.088, 5.895], [2.101, 6.266, 5.933], [2.056, 2.086, 5.893], [4.174, 2.076, 7.405], [0.002, 2.087, 7.514], [0.002, 6.274, 7.51], [4.173, 6.259, 7.561], [0.01, 4.192, 9.094], [4.154, 4.07, 9.073], [8.345, -0.005, 9.119], [4.163, 0.088, 9.087], [6.266, 4.041, 10.445], [2.079, 3.997, 10.488], [6.261, 0.203, 10.49], [2.083, 0.166, 10.491], [5.56, 6.287, 11.067], [2.681, 6.255, 11.208], [6.306, 4.093, 12.994], [6.282, 0.022, 13.072], [2.102, 4.079, 13.07], [2.112, 0.045, 13.071], [4.188, 2.029, 13.2], [4.216, 6.255, 13.218], [0.018, 6.231, 13.203], [0.029, 2.057, 13.247], [2.118, 6.236, 14.386], [6.288, 6.224, 14.427], [0.013, 4.137, 14.49], [0.022, 8.327, 14.454], [4.216, 4.115, 14.466], [4.201, -0.008, 14.543], [6.281, 2.075, 14.529], [2.115, 2.062, 14.552], [2.143, 4.177, 15.993], [4.197, 6.195, 15.998], [2.075, 8.292, 16.003], [6.323, 8.306, 16.0], [0.031, 6.262, 15.999], [6.257, 4.163, 16.027], [0.017, 2.022, 16.035], [4.206, 2.1, 16.068], [2.11, 6.231, 17.523], [0.031, 4.146, 17.465], [2.106, 2.056, 17.537], [0.024, 8.32, 17.614], [6.293, 6.236, 17.521], [4.194, 4.156, 17.618], [6.293, 2.05, 17.546], [4.199, 8.309, 17.469], [4.203, 6.297, 19.031], [2.047, 4.142, 19.028], [4.197, 1.992, 19.026], [2.175, 8.32, 19.028], [0.023, 6.169, 19.025], [6.353, 4.146, 19.024], [0.026, 2.12, 19.036], [6.224, 8.316, 19.031], [2.11, 6.231, 20.53], [0.024, 4.15, 20.616], [2.115, 2.056, 20.537], [0.025, 8.315, 20.455], [6.291, 6.23, 20.533], [4.199, 4.142, 20.45], [6.284, 2.056, 20.532], [4.199, 8.322, 20.617]]}}, {"contact_face": "(100)", "contact_strains_percent": [-1.0, -1.0], "area_angstrom2": 87.2, "formula": "Al44As20Ga46Ru40Sb25", "electron_barrier_eV": 0.19, "hole_barrier_eV": 0.23, "interface_energy_J_per_m2": 0.98, "k_mesh": [4, 4, 1], "largest_force_eV_per_angstrom": 0.034, "relaxation_settled": true, "thickest_mixed_layer_angstrom": 0.2, "contact_atoms": 84, "contact_atoms_over_3.6_angstrom_from_the_semiconductors": 50, "structure_from_the_learned_potential": {"lattice_angstrom": [[4.176, 8.351, 0.0], [-8.351, 4.176, 0.0], [1.105, 0.833, 40.78]], "species": ["Al", "Al", "Al", "Al", "Al", "Al", "Al", "Al", "Al", "Al", "Ru", "Ru", "Ru", "Ru", "Ru", "Ru", "Ru", "Ru", "Ru", "Ru", "Al", "Ga", "Al", "Al", "Al", "Ga", "Al", "Ga", "Ga", "Ga", "Sb", "Sb", "Sb", "Sb", "Sb", "Ga", "Ga", "Ga", "Ga", "Ga", "As", "As", "As", "As", "As", "Ga", "Ga", "Ga", "Ga", "Ga", "Sb", "Sb", "Sb", "Sb", "Sb", "Ga", "Ga", "Ga", "Ga", "Ga", "As", "As", "As", "As", "As", "Ga", "Ga", "Ga", "Ga", "Ga", "Sb", "Sb", "Sb", "Sb", "Sb", "Ga", "Ga", "Ga", "Ga", "Ga", "As", "As", "As", "As", "As", "Ga", "Ga", "Ga", "Ga", "Ga", "Sb", "Sb", "Sb", "Sb", "Sb", "Ga", "Ga", "Ga", "Ga", "Ga", "As", "As", "As", "As", "As", "Ga", "Ga", "Ga", "Ga", "Ga", "Sb", "Sb", "Sb", "Sb", "Sb", "Al", "Al", "Al", "Al", "Al", "Al", "Al", "Al", "Ga", "Al", "Ru", "Ru", "Ru", "Ru", "Ru", "Ru", "Ru", "Ru", "Ru", "Ru", "Al", "Al", "Al", "Al", "Al", "Al", "Al", "Al", "Al", "Al", "Ru", "Ru", "Ru", "Ru", "Ru", "Ru", "Ru", "Ru", "Ru", "Ru", "Al", "Al", "Al", "Al", "Al", "Al", "Al", "Al", "Al", "Al", "Ru", "Ru", "Ru", "Ru", "Ru", "Ru", "Ru", "Ru", "Ru", "Ru"], "cartesian_positions_angstrom": [[-2.245, 9.42, -15.839], [-5.99, 4.032, -15.877], [0.68, 9.001, -15.834], [3.607, 8.608, -15.857], [-5.176, 9.852, -15.797], [-2.638, 6.52, -15.809], [-3.055, 3.617, -15.853], [-5.577, 6.949, -15.818], [0.274, 6.088, -15.769], [-0.134, 3.209, -15.803], [-3.49, 11.135, -14.337], [1.935, 7.372, -14.254], [-0.566, 10.707, -14.373], [-0.988, 7.763, -14.234], [-3.917, 8.172, -14.264], [-1.823, 1.927, -14.367], [-4.308, 5.261, -14.295], [-7.227, 5.686, -14.305], [1.537, 4.415, -14.185], [-1.419, 4.843, -14.203], [-2.24, 9.468, -13.033], [-5.987, 3.992, -13.004], [0.663, 9.079, -12.906], [-5.112, 9.901, -12.874], [0.282, 6.103, -12.828], [3.591, 8.649, -12.962], [-0.163, 3.126, -12.871], [-3.077, 3.527, -12.912], [-2.648, 6.531, -12.772], [-5.58, 6.918, -12.782], [-4.161, 6.343, -10.453], [-4.945, 10.387, -10.168], [0.535, 6.239, -10.084], [-3.373, 2.047, -10.332], [-0.507, 2.152, -10.22], [-4.259, 8.296, -8.698], [-4.11, 4.223, -8.834], [0.127, 8.395, -8.615], [4.076, 8.345, -8.679], [-0.0, 4.162, -8.553], [-6.257, 4.132, -7.441], [2.088, 4.074, -7.207], [2.114, 8.374, -7.142], [-2.119, 4.265, -7.267], [-2.082, 8.408, -7.394], [-2.087, 10.449, -5.953], [-6.264, 6.164, -5.91], [2.089, 6.213, -5.874], [-2.09, 2.164, -5.876], [-2.089, 6.348, -5.921], [-4.176, 2.088, -4.326], [-4.176, 6.264, -4.326], [-4.176, 10.439, -4.326], [0.0, 2.088, -4.326], [0.0, 6.264, -4.326], [-4.176, 4.176, -2.748], [-4.176, 8.351, -2.748], [0.0, 0.0, -2.748], [0.0, 4.176, -2.748], [0.0, 8.351, -2.748], [-6.264, 4.176, -1.374], [2.088, 4.176, -1.374], [2.088, 8.351, -1.374], [-2.088, 4.176, -1.374], [-2.088, 8.351, -1.374], [-2.088, 10.439, 0.0], [-6.264, 6.264, 0.0], [2.088, 6.264, 0.0], [-2.088, 2.088, 0.0], [-2.088, 6.264, 0.0], [-4.176, 2.088, 1.579], [-4.176, 6.264, 1.579], [-4.176, 10.439, 1.579], [0.0, 2.088, 1.579], [0.0, 6.264, 1.579], [-4.176, 4.176, 3.158], [-4.176, 8.351, 3.158], [0.0, 0.0, 3.158], [0.0, 4.176, 3.158], [0.0, 8.351, 3.158], [-6.264, 4.176, 4.531], [2.088, 4.176, 4.531], [2.088, 8.351, 4.531], [-2.088, 4.176, 4.531], [-2.088, 8.351, 4.531], [-2.091, 10.442, 5.903], [-6.257, 6.265, 5.912], [2.072, 6.264, 5.91], [-2.079, 2.084, 5.905], [-2.099, 6.266, 5.904], [-4.17, 2.094, 7.477], [-4.186, 10.413, 7.483], [-0.024, 6.226, 7.499], [0.008, 2.12, 7.501], [-4.172, 6.266, 7.508], [-8.298, 4.173, 9.01], [-0.08, 8.341, 9.017], [-4.077, 4.168, 9.074], [-4.258, 8.35, 9.104], [-0.012, 4.175, 9.153], [2.064, 8.36, 10.283], [-6.163, 4.171, 10.367], [-2.171, 8.317, 10.442], [2.033, 4.18, 10.574], [-2.054, 4.174, 10.612], [-2.062, 10.442, 11.724], [2.044, 6.393, 11.78], [-2.087, 1.964, 11.817], [-6.206, 6.172, 11.866], [-2.164, 6.316, 12.004], [-4.149, 10.975, 13.244], [0.036, 1.319, 13.324], [-0.04, 9.904, 13.391], [0.018, 7.04, 13.48], [-4.268, 6.254, 13.634], [-4.052, 10.693, 15.98], [-4.454, 7.749, 15.997], [-4.859, 4.875, 16.005], [-1.063, 10.27, 16.043], [-7.849, 5.307, 16.031], [1.313, 6.929, 16.067], [-1.483, 7.347, 16.107], [-2.422, 1.498, 16.131], [-1.955, 4.435, 16.154], [0.956, 4.011, 16.186], [-6.545, 3.608, 17.349], [-2.785, 9.018, 17.37], [-5.714, 9.444, 17.393], [3.033, 8.183, 17.407], [-6.131, 6.51, 17.438], [-3.199, 6.106, 17.476], [-3.634, 3.197, 17.471], [-0.726, 2.764, 17.484], [0.126, 8.604, 17.52], [-0.302, 5.675, 17.526], [-4.036, 10.698, 18.935], [-4.467, 7.789, 18.959], [-1.152, 10.292, 18.969], [-7.804, 5.247, 18.959], [-4.901, 4.846, 18.976], [1.4, 6.929, 18.992], [-1.56, 7.37, 19.008], [0.983, 4.008, 19.004], [-2.374, 1.503, 19.007], [-1.974, 4.429, 19.041], [-0.702, 2.754, 20.475], [3.058, 8.184, 20.464], [-5.71, 9.446, 20.46], [-6.137, 6.516, 20.467], [-3.645, 3.175, 20.478], [0.124, 8.61, 20.483], [-0.289, 5.689, 20.486], [-6.562, 3.594, 20.456], [-2.805, 9.032, 20.458], [-3.229, 6.109, 20.479], [0.966, 4.023, 21.97], [-7.807, 5.261, 21.97], [-4.052, 10.691, 21.971], [-4.474, 7.781, 21.97], [-1.963, 4.436, 21.971], [-2.376, 1.501, 21.971], [1.383, 6.937, 21.97], [-4.894, 4.848, 21.972], [-1.135, 10.27, 21.972], [-1.548, 7.36, 21.972], [-0.708, 2.765, 23.46], [3.041, 8.179, 23.478], [-5.724, 9.45, 23.49], [-6.144, 6.532, 23.468], [-3.633, 3.172, 23.457], [0.127, 8.596, 23.485], [-0.284, 5.692, 23.486], [-6.564, 3.586, 23.466], [-2.804, 9.022, 23.478], [-3.213, 6.113, 23.468]]}, "structure_relaxed_in_r2scan": {"lattice_angstrom": [[4.176, 8.351, 0.0], [-8.351, 4.176, 0.0], [1.115, 0.838, 40.795]], "species": ["Al", "Al", "Al", "Al", "Al", "Al", "Al", "Al", "Al", "Al", "Ru", "Ru", "Ru", "Ru", "Ru", "Ru", "Ru", "Ru", "Ru", "Ru", "Al", "Ga", "Al", "Al", "Al", "Ga", "Al", "Ga", "Ga", "Ga", "Sb", "Sb", "Sb", "Sb", "Sb", "Ga", "Ga", "Ga", "Ga", "Ga", "As", "As", "As", "As", "As", "Ga", "Ga", "Ga", "Ga", "Ga", "Sb", "Sb", "Sb", "Sb", "Sb", "Ga", "Ga", "Ga", "Ga", "Ga", "As", "As", "As", "As", "As", "Ga", "Ga", "Ga", "Ga", "Ga", "Sb", "Sb", "Sb", "Sb", "Sb", "Ga", "Ga", "Ga", "Ga", "Ga", "As", "As", "As", "As", "As", "Ga", "Ga", "Ga", "Ga", "Ga", "Sb", "Sb", "Sb", "Sb", "Sb", "Ga", "Ga", "Ga", "Ga", "Ga", "As", "As", "As", "As", "As", "Ga", "Ga", "Ga", "Ga", "Ga", "Sb", "Sb", "Sb", "Sb", "Sb", "Al", "Al", "Al", "Al", "Al", "Al", "Al", "Al", "Ga", "Al", "Ru", "Ru", "Ru", "Ru", "Ru", "Ru", "Ru", "Ru", "Ru", "Ru", "Al", "Al", "Al", "Al", "Al", "Al", "Al", "Al", "Al", "Al", "Ru", "Ru", "Ru", "Ru", "Ru", "Ru", "Ru", "Ru", "Ru", "Ru", "Al", "Al", "Al", "Al", "Al", "Al", "Al", "Al", "Al", "Al", "Ru", "Ru", "Ru", "Ru", "Ru", "Ru", "Ru", "Ru", "Ru", "Ru"], "cartesian_positions_angstrom": [[-2.246, 9.408, -15.829], [-6.0, 4.025, -15.873], [0.671, 8.999, -15.818], [3.602, 8.593, -15.853], [-5.185, 9.845, -15.778], [-2.643, 6.518, -15.797], [-3.061, 3.614, -15.846], [-5.584, 6.946, -15.814], [0.274, 6.076, -15.748], [-0.14, 3.214, -15.789], [-3.494, 11.124, -14.324], [1.931, 7.368, -14.243], [-0.578, 10.71, -14.365], [-0.982, 7.75, -14.224], [-3.927, 8.155, -14.268], [-1.825, 1.924, -14.373], [-4.313, 5.262, -14.308], [-7.236, 5.684, -14.32], [1.531, 4.406, -14.176], [-1.425, 4.849, -14.189], [-2.249, 9.444, -13.056], [-5.997, 4.008, -12.99], [0.674, 9.078, -12.914], [-5.122, 9.877, -12.862], [0.289, 6.092, -12.813], [3.592, 8.646, -12.968], [-0.169, 3.122, -12.869], [-3.08, 3.534, -12.921], [-2.659, 6.538, -12.751], [-5.593, 6.909, -12.772], [-4.17, 6.36, -10.443], [-4.958, 10.383, -10.164], [0.532, 6.236, -10.078], [-3.37, 2.047, -10.306], [-0.505, 2.17, -10.199], [-4.257, 8.302, -8.678], [-4.106, 4.24, -8.832], [0.125, 8.387, -8.601], [4.071, 8.344, -8.691], [-0.004, 4.167, -8.533], [-6.255, 4.13, -7.436], [2.086, 4.07, -7.194], [2.119, 8.371, -7.145], [-2.125, 4.271, -7.258], [-2.085, 8.41, -7.374], [-2.086, 10.454, -5.949], [-6.264, 6.152, -5.909], [2.091, 6.209, -5.877], [-2.089, 2.165, -5.881], [-2.091, 6.355, -5.916], [-4.176, 2.088, -4.326], [-4.176, 6.264, -4.326], [-4.176, 10.439, -4.326], [0.0, 2.088, -4.326], [0.0, 6.264, -4.326], [-4.176, 4.176, -2.748], [-4.176, 8.351, -2.748], [0.0, 0.0, -2.748], [0.0, 4.176, -2.748], [0.0, 8.351, -2.748], [-6.264, 4.176, -1.374], [2.088, 4.176, -1.374], [2.088, 8.351, -1.374], [-2.088, 4.176, -1.374], [-2.088, 8.351, -1.374], [-2.088, 10.439, 0.0], [-6.264, 6.264, 0.0], [2.088, 6.264, 0.0], [-2.088, 2.088, 0.0], [-2.088, 6.264, 0.0], [-4.176, 2.088, 1.579], [-4.176, 6.264, 1.579], [-4.176, 10.439, 1.579], [0.0, 2.088, 1.579], [0.0, 6.264, 1.579], [-4.176, 4.176, 3.158], [-4.176, 8.351, 3.158], [0.0, 0.0, 3.158], [0.0, 4.176, 3.158], [0.0, 8.351, 3.158], [-6.264, 4.176, 4.531], [2.088, 4.176, 4.531], [2.088, 8.351, 4.531], [-2.088, 4.176, 4.531], [-2.088, 8.351, 4.531], [-2.091, 10.442, 5.908], [-6.261, 6.261, 5.914], [2.072, 6.263, 5.913], [-2.08, 2.081, 5.908], [-2.099, 6.268, 5.906], [-4.17, 2.097, 7.476], [-4.188, 10.414, 7.481], [-0.026, 6.229, 7.496], [0.005, 2.122, 7.498], [-4.176, 6.263, 7.501], [-8.302, 4.174, 9.012], [-0.087, 8.344, 9.022], [-4.069, 4.17, 9.077], [-4.274, 8.345, 9.096], [-0.023, 4.177, 9.148], [2.059, 8.368, 10.287], [-6.17, 4.17, 10.35], [-2.184, 8.315, 10.425], [2.023, 4.177, 10.554], [-2.055, 4.181, 10.609], [-2.081, 10.437, 11.698], [2.041, 6.391, 11.772], [-2.088, 1.966, 11.829], [-6.216, 6.172, 11.846], [-2.18, 6.334, 12.004], [-4.155, 10.965, 13.236], [0.038, 1.298, 13.314], [-0.072, 9.93, 13.365], [0.015, 7.066, 13.473], [-4.29, 6.252, 13.614], [-4.042, 10.7, 15.965], [-4.464, 7.742, 15.99], [-4.843, 4.863, 16.0], [-1.063, 10.256, 16.039], [-7.833, 5.303, 16.021], [1.321, 6.942, 16.072], [-1.491, 7.347, 16.118], [-2.414, 1.498, 16.165], [-1.963, 4.432, 16.145], [0.974, 4.011, 16.203], [-6.536, 3.606, 17.336], [-2.789, 9.016, 17.361], [-5.702, 9.454, 17.384], [3.042, 8.18, 17.399], [-6.123, 6.5, 17.438], [-3.195, 6.105, 17.479], [-3.63, 3.19, 17.478], [-0.714, 2.765, 17.48], [0.127, 8.604, 17.525], [-0.301, 5.67, 17.515], [-4.028, 10.699, 18.915], [-4.467, 7.789, 18.943], [-1.157, 10.288, 18.954], [-7.802, 5.241, 18.942], [-4.894, 4.843, 18.962], [1.402, 6.926, 18.981], [-1.556, 7.368, 18.999], [0.994, 4.013, 18.991], [-2.362, 1.5, 18.998], [-1.969, 4.427, 19.036], [-0.691, 2.751, 20.481], [3.066, 8.179, 20.471], [-5.699, 9.446, 20.467], [-6.133, 6.512, 20.475], [-3.644, 3.169, 20.486], [0.128, 8.61, 20.49], [-0.282, 5.69, 20.489], [-6.558, 3.593, 20.466], [-2.804, 9.035, 20.466], [-3.23, 6.109, 20.485], [0.969, 4.023, 21.972], [-7.804, 5.258, 21.979], [-4.047, 10.693, 21.979], [-4.471, 7.777, 21.976], [-1.959, 4.434, 21.974], [-2.369, 1.502, 21.976], [1.387, 6.935, 21.971], [-4.888, 4.846, 21.983], [-1.129, 10.268, 21.982], [-1.544, 7.358, 21.973], [-0.703, 2.765, 23.468], [3.042, 8.174, 23.488], [-5.72, 9.451, 23.493], [-6.144, 6.536, 23.473], [-3.626, 3.168, 23.468], [0.136, 8.588, 23.49], [-0.276, 5.694, 23.49], [-6.562, 3.58, 23.478], [-2.801, 9.021, 23.482], [-3.206, 6.116, 23.474]]}}], "notes_on_the_results": {"notes": ["at electron barriers under 0.19 eV the Fermi level is inside r²SCAN's own conduction band, whose electrons may hold the barrier up", "the search could add or remove atoms at the chemical potentials given, as if from a reservoir, and the interface energy includes what that gained; had the two crystals been their only source, with pure elements left over or the alloy's proportions shifted, the same cells would give 1.34 J/m², or less if those elements reacted in turn", "along (001) this ordered alloy is a stack of pure planes, and the search tried only three of each face's four endings, so which parent compound's layer meets the contact, and a surplus of up to a plane, may come from that limit or from only a slight preference"]}, "run_times": ["structure search with the learned potential PET-MAD, 7 runs (107 to 175 atoms): 509 to 963 s each on 16 vCPUs (AMD EPYC, Intel Xeon).", "r²SCAN relaxation in our DFT code, 2 runs (136 to 175 atoms): 201 to 625 s each on 16 vCPUs (AMD EPYC).", "r²SCAN single point in our DFT code (136 atoms): 788 s on 16 vCPUs (AMD EPYC).", "r²SCAN single point in our DFT code (175 atoms): 300 s on 60 vCPUs (Intel Xeon)."]}